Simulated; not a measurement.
{"formula": "Mn5CrO12", "space_group": "C2/m", "property": "magnetic ground state among collinear orders", "method": {"name": "r²SCAN+U+rVV10 (U = 1.7 eV on Mn and 1 eV on Cr)", "program": "dft", "known_error": "On oxides and halides with a U in our tests, it told rightly whether a magnet has a net moment or is an antiferromagnet in 158 of 184, missed measured ordered moments by 0.3 μB on average, and gave an order to 10 of 11 that really have none. Its competing phases and elements may have used any of our builds. Put on one zero, their energies agreed within 0.13 meV per atom in nine of ten, but about one magnetic run in fifty ended in another state."}, "notes": ["The moments are spins alone, and a site's is that within a sphere whose radius is about 0.4 of its atom's shortest bond.", "A label such as Mn1 counts that element's sites, in the structure's order.", "In our tests on oxides, the gap in r²SCAN with a U missed measured ones by 0.5 eV on average, and was about as often too wide as too narrow."], "caution": "Some of these results are doubtful; see the notes after them.", "values": {"magnetic_order": "ferromagnetic", "kind_of_order_is_decided_in_this_method": true, "net_moment_μB_per_formula_unit": 17.0, "magnetisation_T": 1.05, "site_moments_μB": {"Mn1": 2.71, "Mn2": 2.71, "Mn3": 2.69, "Cr": 1.79, "O1": -0.05, "O2": -0.05, "O3": -0.05, "O4": -0.05}, "list_of_orders": [{"order": "parallel spins", "energy_meV_per_magnetic_atom": 0}, {"order": "spins opposed in none of the Mn1–Mn2 pairs at 2.87 Å and half of the Mn1–Mn3 pairs at 4.70 Å", "energy_meV_per_magnetic_atom": 1.1}, {"order": "spins opposed in none of the Mn1–Mn2 pairs at 2.87 Å and all of the Mn1–Mn3 pairs at 4.70 Å", "energy_meV_per_magnetic_atom": 2.2}, {"order": "spins opposed in all of the Mn1–Mn2 pairs at 2.87 Å and all of the Mn1–Mn3 pairs at 4.70 Å", "energy_meV_per_magnetic_atom": 12.5}, {"order": "Cr opposed to Mn", "energy_meV_per_magnetic_atom": 22}]}, "structure": {"cell": {"a": 4.967, "b": 8.604, "c": 8.951, "beta": 100.66}, "sites": [["Mn", "2a", 0, 0, 0], ["Mn", "4g", 0, 0.3333, 0], ["Mn", "4h", 0, 0.1667, 0.5], ["Cr", "2d", 0, 0.5, 0.5], ["O", "4i", 0.1293, 0, 0.3927], ["O", "4i", 0.2977, 0, 0.8927], ["O", "8j", 0.2025, 0.1666, 0.1073], ["O", "8j", 0.1317, 0.3325, 0.3927]], "relaxed_in": "r²SCAN+U+rVV10 (U = 1.7 eV on Mn and 1 eV on Cr)", "starting_structure": "a calculated one from the Alexandria database"}, "ground_state": {"method": "r²SCAN+U+rVV10", "program": "dft", "energy_above_hull_meV_per_atom": 104}, "notes_on_the_results": {"notes": ["By their coarse meshes of k-points, the list's energies can be several meV off.", "This is the lowest state found from 54 collinear starts. The list's distances and energies, per Mn or Cr atom, are from rougher runs with fewer k-points, on the structure relaxed from parallel spins. With the full k-points, and relaxed only where that promised a gain, the best other state lies 1.1 meV per Mn or Cr atom higher. The list leaves out further states, from +12.5 up.", "The electrons with a U may settle in several states, and this is the lowest that a search found in this cell."]}}